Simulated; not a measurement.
{"formula": "CaLaMg", "space_group": "P4/nmm", "property": "magnetic ground state among collinear orders", "method": {"name": "r²SCAN", "program": "dft", "known_error": "On metals with no moment on V to Ni or in an f shell in our tests, it told rightly whether a magnet has a net moment or is an antiferromagnet in 4 of 7, gave moments to 7 of 18 that have no magnetic order, and made weak magnets' moments several times too large. Its competing phases and elements may have used any of our builds. Put on one zero, their energies agreed within 0.13 meV per atom in nine of ten, but about one magnetic run in fifty ended in another state."}, "notes": ["The moments are spins alone, and a site's is that within a sphere whose radius is about 0.4 of its atom's shortest bond.", "The polarisation is averaged over about 0.1 eV."], "caution": "Some of these results are doubtful; see the notes after them.", "structure": {"origin_choice": 2, "cell": {"a": 3.976, "c": 13.065}, "sites": [["Ca", "2c", 0.25, 0.25, 0.1052], ["La", "2c", 0.25, 0.25, 0.4074], ["Mg", "2c", 0.25, 0.25, 0.7448]], "relaxed_in": "r²SCAN", "starting_structure": "a calculated one from the Alexandria database"}, "values": {"magnetic_order": "ferromagnetic", "kind_of_order_is_decided_in_this_method": false, "net_moment_μB_per_formula_unit": 0.18, "magnetisation_T": 0.02, "site_moments_μB": {"La": 0.15, "Mg": -0.04}, "spin_polarisation_at_fermi_level_percent": 5, "list_of_orders": [{"order": "spins opposed in all of the La–La pairs at 11.01 Å", "energy_meV_per_magnetic_atom": -0.8}, {"order": "parallel spins", "energy_meV_per_magnetic_atom": 0}, {"order": "no moments", "energy_meV_per_magnetic_atom": 8.8}]}, "ground_state": {"method": "r²SCAN", "program": "dft", "energy_above_hull_meV_per_atom": 25}, "notes_on_the_results": {"notes": ["By their coarse meshes of k-points, the list's energies can be several meV off.", "The magnetic order is undecided, since the lowest states are too close to rank with confidence. The values are for one of them. DFT often gives a metal weak moments that the real one lacks, so this one's may not be real.", "No state is clearly lower than this one, of those found from seven collinear starts. The list's distances and energies, per La, are from rougher runs with fewer k-points, on the structure relaxed from parallel spins. With the full k-points, and relaxed only where that promised a gain, the best other state lies 0.2 meV per La lower. That is so slight that parallel spins are shown by convention. One rougher run, whose opposed spins are slight within the atomic spheres, ended 1.6 meV per La below parallel spins, and isn't counted among the other states."]}}